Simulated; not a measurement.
{"formula": "(NH4)2CrF6", "space_group": "P-3m1", "property": "electric field gradients and quadrupole couplings", "method": {"name": "r²SCAN+U+rVV10 (U = 1 eV on Cr)", "program": "dft", "known_error": "In our tests on 74 crystals, none a known magnet or with a U, 83 quadrupole couplings lay typically 10% from the measured ones, but small ones can be far off, and in four salts with nearly degenerate d orbitals Fe's Mössbauer splittings were mostly 1.6 to 3 times too large."}, "notes": ["The gradients are for atoms at rest. Vzz is the tensor's principal value of largest size. A coupling is the size of eQVzz/h, for the isotope's tabulated quadrupole moment Q (Stone, IAEA, INDC(NDS)-0833, 2021). A site's number counts its element's sites in the structure's order.", "The gradients are those of the magnetic state, whose order, uneven filling of the orbitals or slight distortion can give a site a gradient or an asymmetry that the structure's symmetry forbids. Where it makes a site's atoms differ, the largest is given. An NQR line leaves out the hyperfine field of that order, which would split it.", "Our tests had no ²H, and no ¹⁴N in a molecule. Where water or a CH₃, NH₃ or NH₄ group turns, a measured coupling is an average, and can be far smaller.", "The remaining notes are on the crystal's structure and ground state.", "In our tests on five chlorides and bromides, the gap in r²SCAN with a U was up to 1.5 eV too narrow. We have tested no fluoride, whose gap may be several eV too narrow.", "r²SCAN+U+rVV10 can choose the wrong magnetic order, or give one to a crystal that really has none."], "caution": "The crystal's structure or ground state is in some doubt; see the notes after the results.", "values": {"sites": {"N": {"Vzz_1e21_V_per_m2": 0.37, "asymmetry": 0.0, "Vzz_axis": "along c (towards a neighbouring H)", "isotope": "14N", "quadrupole_coupling_size_MHz": 0.183, "highest_NQR_line_MHz": 0.137}, "H1": {"Vzz_1e21_V_per_m2": 3.19, "asymmetry": 0.0, "isotope": "2H", "quadrupole_coupling_size_MHz": 0.22, "highest_NQR_line_MHz": 0.165}, "H2": {"Vzz_1e21_V_per_m2": 3.12, "asymmetry": 0.0, "isotope": "2H", "quadrupole_coupling_size_MHz": 0.216, "highest_NQR_line_MHz": 0.162}, "Cr": {"Vzz_1e21_V_per_m2": 11.1, "asymmetry": 0.0, "isotope": "53Cr", "quadrupole_coupling_size_MHz": 40.1, "highest_NQR_line_MHz": 20.1}, "F": {"Vzz_1e21_V_per_m2": 9.4, "asymmetry": 0.36}}}, "structure": {"cell": {"a": 5.787, "c": 4.605}, "sites": [["N", "2d", "1/3", "2/3", 0.2956], ["H", "2d", "1/3", "2/3", 0.0736], ["H", "6i", 0.2373, 0.7627, 0.3702], ["Cr", "1a", 0, 0, 0], ["F", "6i", 0.15, 0.85, 0.7737]], "relaxed_in": "r²SCAN+U+rVV10 (U = 1 eV on Cr)", "starting_structure": "a calculated one from the Open Quantum Materials Database"}, "ground_state": {"method": "r²SCAN+U+rVV10", "program": "dft", "energy_above_hull_meV_per_atom": 60, "magnetic_order": "ferromagnetic", "kind_of_order_is_decided_in_this_method": false}, "notes_on_the_results": {"notes": ["By Löwdin's projections, N's p orbital along the axis of Vzz holds 1.40 electrons, and the two across it 1.41 each on average. These counts move charge from anions to cations, so they compare only between sites with like neighbours, and to about 0.03 electron. In our tests an imbalance of under 0.2 electron followed the gradient poorly.", "The remaining notes are on the crystal's structure and ground state.", "The magnetic order is undecided, since the lowest states are too close to rank with confidence.", "The gap depends on the order: in r²SCAN+U+rVV10 and on the same k-points, another state, with opposed spins and no net moment, has a gap that is 0.12 eV wider.", "The electrons with a U may settle in several states, and this is the lowest that a search found in this cell."]}, "run_times": {"this_property": ["r²SCAN+U+rVV10 single point with electric field gradients (17 atoms, 384 k-points, spin-polarised): 13 s on 16 vCPUs (Intel Xeon).", "r²SCAN+U+rVV10 single point (17 atoms, 384 k-points, spin-polarised): 14 s on 16 vCPUs (Intel Xeon).", "Together these used 7.2 vCPU-minutes."]}}